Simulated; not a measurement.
{"formula": "Li3Mg2RhO6", "space_group": "C2/m", "property": "electric field gradients and quadrupole couplings", "method": {"name": "r²SCAN", "program": "dft", "known_error": "In our tests on 74 crystals, none a known magnet or with a U, 83 quadrupole couplings lay typically 10% from the measured ones, but small ones can be far off, and in four salts with nearly degenerate d orbitals Fe's Mössbauer splittings were mostly 1.6 to 3 times too large."}, "notes": ["The gradients are for atoms at rest. Vzz is the tensor's principal value of largest size. A coupling is the size of eQVzz/h, for the isotope's tabulated quadrupole moment Q (Stone, IAEA, INDC(NDS)-0833, 2021). A site's number counts its element's sites in the structure's order.", "The gradients are those of the magnetic state, whose order, uneven filling of the orbitals or slight distortion can give a site a gradient or an asymmetry that the structure's symmetry forbids. Where it makes a site's atoms differ, the largest is given. An NQR line leaves out the hyperfine field of that order, which would split it.", "The remaining notes are on the crystal's structure and ground state.", "r²SCAN can choose the wrong magnetic order, or give one to a crystal that really has none."], "caution": "The crystal's structure or ground state is in some doubt; see the notes after the results.", "structure": {"cell": {"a": 5.105, "b": 8.886, "c": 5.078, "beta": 109.34}, "sites": [["Li", "2a", 0, 0, 0], ["Li", "4g", 0, 0.335, 0], ["Mg", "4h", 0, 0.1684, 0.5], ["Rh", "2d", 0, 0.5, 0.5], ["O", "4i", 0.26, 0, 0.7271], ["O", "8j", 0.2372, 0.3398, 0.7339]], "relaxed_in": "r²SCAN", "starting_structure": "a calculated one from the Open Quantum Materials Database"}, "values": {"sites": {"Li1": {"Vzz_1e21_V_per_m2": 0.157, "asymmetry": 0.16, "isotope": "7Li", "quadrupole_coupling_size_MHz": 0.152, "highest_NQR_line_MHz": 0.076}, "Li2": {"Vzz_1e21_V_per_m2": -0.088, "asymmetry": 0.61, "isotope": "7Li", "quadrupole_coupling_size_MHz": 0.085, "highest_NQR_line_MHz": 0.045}, "Mg": {"Vzz_1e21_V_per_m2": 0.23, "asymmetry": 0.09, "Vzz_axis": "at 52° to its shortest bond (to O)", "isotope": "25Mg", "quadrupole_coupling_size_MHz": 1.11, "highest_NQR_line_MHz": 0.331}, "Rh": {"Vzz_1e21_V_per_m2": 12.0, "asymmetry": 0.02}, "O1": {"Vzz_1e21_V_per_m2": 7.08, "asymmetry": 0.03, "isotope": "17O", "quadrupole_coupling_size_MHz": 4.38, "highest_NQR_line_MHz": 1.31}, "O2": {"Vzz_1e21_V_per_m2": 8.69, "asymmetry": 0.31, "isotope": "17O", "quadrupole_coupling_size_MHz": 5.38, "highest_NQR_line_MHz": 1.58}}}, "ground_state": {"method": "r²SCAN", "program": "dft", "energy_above_hull_meV_per_atom": 12, "magnetic_order": "antiferromagnetic"}, "notes_on_the_results": {"notes": ["The remaining notes are on the crystal's structure and ground state.", "Without a U, the gap in r²SCAN of a compound with moments on an open d shell can be several times too narrow.", "The ground state leaves out spin–orbit coupling, which is strong on Rh, and can change or remove the moments, and with them the order and any gap."]}, "run_times": {"this_property": ["r²SCAN single point with electric field gradients, 2 runs (24 atoms, spin-polarised): 57 s (405 k-points) and 77 s (1,014 k-points) on 16 vCPUs (Intel Xeon)."]}}